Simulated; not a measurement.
{"subject": "Diffusion of one Cu adatom on Co(0001) with a quarter monolayer of N", "series": ["Adatoms on Co(0001) with a quarter monolayer of N, in which the adatom changes", "Cu adatoms on Co(0001), with a quarter monolayer of an adsorbate, in which the adsorbate changes"], "substrate": "The cell has Co₆₄N₄ and one adatom, in 10.06 × 10.06 Å at 60°, and is 23.3 Å high. It was cut from the hcp crystal (a = 2.516 Å in RPBE, and r²SCAN+rVV10's c/a of 1.626), with close-packed rows along x, and its lowest 32 atoms are held. The added element's arrangement is a chosen model, p(2×2) and begun in the hcp hollows, and wasn't compared with others, such as mixed, clustered or misfitted ones. In RPBE the slab's moments of over 0.3 μB are all parallel. The clean slab was relaxed in each semilocal method, also from one random shake, which found nothing lower by over 0.02 eV. No other reconstruction was tried, whatever the real face does.", "method": {"RPBE": "Plane-wave PAW in the DFT code, with a cutoff of 510 eV (the middle of a smooth one), 3 × 3 k-points centred on Γ, Gaussian smearing of 0.15 eV extrapolated to zero, and a dipole correction. Spin is collinear, with a free moment. Each site and saddle is converged to 0.03 eV/Å on DFT's own forces, and each saddle's DFT curvature along its path is negative or nearly zero, unless a doubt says otherwise. Forces had an SCF tolerance of 1e-6 eV an atom, which is looser than the default. Each energy had the default, and the program's search for lower electronic states. In a magnetic slab that search keeps the order of the slab's moments.", "r²SCAN+rVV10": "Converged in the same way at its own lattice constant (-2.1%), with a cutoff of 510 eV. RPBE's points didn't give its barriers, so it had a search of its own, from those paths.", "search": "The learned potential PET-OMat-S v1.0.0, corrected to this case's 23 RPBE points, proposed the structures. From 9 unlike places it found 3 sites and traced 4 paths between sites. Exchange with the surface's atoms isn't covered. Every energy here is DFT's, but which sites a saddle joins, and the stability of each point in other directions, rest on that corrected potential.", "left_out": "The energies have no zero-point or thermal part, and no spin–orbit coupling. The cell is neutral, and the surface has no defects but those named."}, "known_errors": ["No measurement on a strained, capped, alloyed or partly covered metal was compared. Against 87 measured barriers on flat faces, mostly of metals, r²SCAN+rVV10's median error is 26% (0.08 eV), more often too high than too low, which misses our mark of 20%. Between cases that share an adatom or a substrate and differ by over 0.1 eV, it has the right order in 169 of 186 pairs, with a mean error of 47% of the mean difference. The measurements have errors too, and those of different laboratories sometimes differ severalfold. On the 67 that all three have, the median errors are 25% in r²SCAN+rVV10, 26% in PBEsol and 19% in RPBE.", "Against 26 measured adsorption energies of metal atoms, nearly all on metals, r²SCAN+rVV10's median error is 26% (0.53 eV; always guessing the measured median gives 15%), and it binds too strongly in 21. That misses our mark of 10%.", "A harder search from other starts, begun on another potential, was made for 24 random cases of this sort. It changed none of 31 barriers by over 0.03 eV, and 2 more had a value in only one of the searches. Rearranged structures are only met by chance, and it met one over 0.1 eV below the usual search's lowest in 1 of those cases. In one its lowest site was 1.6 eV (20%) higher.", "In 15 random cases on flat metals, two more layers with a finer k-mesh and more vacuum changed barriers by a mean of 0.01 eV (2% of their mean size) and at most 0.03 eV, and adsorption energies by a mean of 0.04 eV (1% or less of their mean size) and at most 0.14 eV. In 1 case the larger cell gave no barrier. In one more the two cells' lowest sites were unlike structures, 2.8 eV apart.", "In 11 random cases on flat metals, a wider cell changed barriers by a mean of 0.01 eV (3% of their mean size) and at most 0.07 eV, and adsorption energies by a mean of 0.04 eV (1% of their mean size) and at most 0.11 eV. In one more the two cells' lowest sites were unlike structures, 1.1 eV apart."], "meanings": "An adsorption energy is from the clean slab and the free atom, and is negative where the atom binds. A barrier for hopping is the highest saddle on the lowest route that was found from the adatom's lowest site to a copy of it, less that site's energy. A structure counts as rearranged, and not as a site, if an atom of the slab has left its place, or if the adatom lies over 2 Å below where it would touch the slab from above (by covalent radii). The capping N isn't counted in that height, so a site may lie between the caps or under them. At a site the N may have moved to the next hollow, but not off the slab.", "energies_eV": {"barrier for hopping, in the easiest direction": {"RPBE": 0.117, "r²SCAN+rVV10": 0.165}, "adsorption energy": {"RPBE": -2.254, "r²SCAN+rVV10": -3.254}}, "rates_per_second": {"about": "At 25, 100, 250 and 400 °C, for crossing one copy of that saddle from the site that its barrier counts from, by transition-state theory with no tunnelling or recrossing. Every method takes RPBE's prefactors, which treat the adatom alone, on a held slab, as a quantum harmonic oscillator. The prefactors haven't been checked against measurements, and an error of 0.1 eV in a barrier changes a rate 49-fold at 25 °C and 5.6-fold at 400 °C.", "hopping, in the easiest direction": {"prefactor": "3.4e12, 3.4e12, 3.4e12, 3.4e12 (from vibrations of 2.2, 2.2 and 5.3 THz at the site, and 1.5 and 5.4 THz across the saddle)", "RPBE": "3.6e10, 8.9e10, 2.5e11, 4.5e11", "r²SCAN+rVV10": "5.5e9, 2.0e10, 8.7e10, 2.0e11"}}, "routes_in_RPBE": {"barrier for hopping, in the easiest direction": "Routes of this height span the whole plane. On the corrected potential one of them has 3 moves, of 2.2, 0.7 and 2.2 Å, and advances by (5.0, 0.0) Å."}, "sites_and_saddles_in_RPBE": {"lowest site": {"place": "an fcc hollow (above no atom of the second layer)", "nearest_neighbours_A": "3 Co at 2.44", "height_over_the_clean_slab's_outermost_atom_A": 1.03, "most_displaced_atom_of_the_slab": "N, by 0.06 Å", "adatom's_Bader_charge_e": 0.19, "adatom's_Hirshfeld_moment_muB_along_the_top_layer's": 0.04, "change_in_the_work_function_eV": -0.69, "atoms_around_the_adatom_A": "Cu 0.00 0.00 0.00; Co -1.25 0.72 -1.97; Co 0.00 -1.44 -1.97; Co 1.25 0.72 -1.97; N -2.56 1.48 -1.01; N 0.00 -2.96 -1.01; N 2.56 1.48 -1.01; Co -2.52 -1.45 -2.09; Co 0.00 2.91 -2.09; Co 2.52 -1.45 -2.09"}, "saddle of the hop": {"energy_over_the_lowest_site_eV": 0.117, "place": "0.3 Å from an hcp hollow (above an atom of the second layer)", "nearest_neighbours_A": "1 Co at 2.36, 1 Co at 2.41, 1 N at 2.63, 1 Co at 2.68", "height_over_the_clean_slab's_outermost_atom_A": 0.99, "most_displaced_atom_of_the_slab": "N, by 0.06 Å", "adatom's_Bader_charge_e": 0.25, "adatom's_Hirshfeld_moment_muB_along_the_top_layer's": 0.05, "change_in_the_work_function_eV": -0.68, "adatom's_rough_share_of_the_motion_along_the_path": 0.82, "atoms_around_the_adatom_A": "Cu 0.00 0.00 0.00; Co -0.20 1.24 -1.99; Co 1.05 -0.95 -1.94; N -1.48 1.96 -0.94; Co -1.47 -0.96 -2.03; N 1.06 -2.46 -0.95; Co 2.26 1.20 -1.92; Co -2.76 1.21 -1.95; Co -0.24 -3.16 -1.95; Co -0.21 -0.23 -3.97; Co 1.04 3.41 -2.06; N 3.57 1.95 -0.97"}, "other site 1": {"energy_over_the_lowest_site_eV": 0.033, "place": "0.3 Å from a bridge", "nearest_neighbours_A": "1 N at 1.94, 1 Co at 2.41, 1 Co at 2.47, 1 Co at 2.75", "height_over_the_clean_slab's_outermost_atom_A": 0.98, "most_displaced_atom_of_the_slab": "N, by 0.11 Å", "adatom's_Bader_charge_e": 0.39, "adatom's_Hirshfeld_moment_muB_along_the_top_layer's": 0.01, "change_in_the_work_function_eV": -0.66, "atoms_around_the_adatom_A": "Cu 0.00 0.00 0.00; N 1.66 -0.48 -0.88; Co 0.41 -1.24 -2.02; Co -0.87 1.02 -2.07; Co 1.66 1.02 -1.94; Co -2.04 -1.16 -1.87; N -3.41 -0.44 -0.95; Co 0.44 3.15 -1.93; Co 2.96 -1.19 -1.93; Co -0.85 -3.33 -1.95; Co -3.37 1.04 -1.95; Co -0.85 -0.45 -3.97; N -0.86 3.93 -0.97"}}, "in_the_other_searches": {"r²SCAN+rVV10": {"lowest site": {"place": "a bridge", "nearest_neighbours_A": "1 N at 1.91, 1 Co at 2.31, 1 Co at 2.44, 1 Co at 2.68", "size_of_the_adatom's_moment_muB": 0.01}, "saddle of the easiest hop": {"place": "an hcp hollow (above an atom of the second layer)", "nearest_neighbours_A": "1 N at 2.03, 1 Co at 2.34, 1 N at 2.38, 1 Co at 2.41, 1 Co at 2.43", "size_of_the_adatom's_moment_muB": 0.09}}}, "clean_surface": {"work_function_eV": {"RPBE": 5.3, "r²SCAN+rVV10": 5.61}, "top_layer's_d_band_centre_from_the_Fermi_level_eV": {"RPBE": {"Co": -1.47}}, "largest_Hirshfeld_moment_of_an_atom_muB": {"RPBE": 1.87, "r²SCAN+rVV10": 1.96}}, "free_atom": {"moment_muB": {"RPBE": 1.0, "r²SCAN+rVV10": 1.0}}, "run_times": ["r²SCAN+rVV10 relaxation of a bulk metal in the DFT code (2 atoms): 14 s on 8 vCPUs (AMD EPYC).", "r²SCAN+rVV10 relaxation of a clean slab (68 atoms): 422 s on 16 vCPUs (AMD EPYC).", "RPBE relaxation of a bulk metal in the DFT code (2 atoms): 13 s on 8 vCPUs (AMD EPYC).", "RPBE relaxation of a clean slab, 2 runs (68 atoms): 109 to 338 s each on 16 vCPUs (AMD EPYC, AMD EPYC 9755).", "search for sites and paths on the learned potential PET-OMat-S v1.0.0 (69 atoms): 64 s on 8 vCPUs (AMD EPYC).", "RPBE single points that steer the search in the DFT code, 3 runs (69 atoms): 161 to 335 s each on 16 vCPUs (AMD EPYC, AMD EPYC 9755).", "search for sites and paths on the learned potential PET-OMat-S v1.0.0, corrected to the DFT points so far, 13 runs (69 atoms): 110 to 318 s each on 8 vCPUs (AMD EPYC, Intel Xeon).", "RPBE points that settle a minimum, and its search for lower states, in the DFT code, 3 runs (69 atoms): 357 to 716 s each on 16 vCPUs (Intel Xeon).", "RPBE points that settle a saddle, and its search for lower states, in the DFT code, 2 runs (69 atoms): 680 to 796 s each on 16 vCPUs (Intel Xeon).", "RPBE single point of a clean slab, with the search for lower states, in the DFT code (68 atoms): 811 s on 16 vCPUs (Intel Xeon).", "RPBE states of a free atom in the DFT code (1 atoms): 12 s on 8 vCPUs (AMD EPYC).", "RPBE single points for the adatom's vibrations in the DFT code, 2 runs (69 atoms): 285 to 503 s each on 16 vCPUs (AMD EPYC, Intel Xeon).", "r²SCAN+rVV10 single point of a clean slab, with the search for lower states, in the DFT code (68 atoms): 738 s on 16 vCPUs (AMD EPYC 9755).", "r²SCAN+rVV10 states of a free atom in the DFT code (1 atoms): 30 s on 8 vCPUs (AMD EPYC).", "r²SCAN+rVV10 points that settle a minimum, and its search for lower states, in the DFT code, 3 runs (69 atoms): 551 to 1,160 s each on 16 vCPUs (AMD EPYC, Intel Xeon).", "r²SCAN+rVV10 points that settle a saddle, and its search for lower states, in the DFT code, 3 runs (69 atoms): 849 to 1,265 s each on 16 vCPUs (AMD EPYC, Intel Xeon).", "r²SCAN+rVV10 single points that steer the search in the DFT code, 2 runs (69 atoms): 87 to 160 s each on 16 vCPUs (AMD EPYC, Intel Xeon)."]}